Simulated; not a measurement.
{"formula": "SrHfO3", "space_group": "R-3c", "property": "band gap under pressure", "method": {"name": "r²SCAN, from cells of slightly less and more volume with the shape and atoms relaxed, at 0 K", "program": "dft", "known_error": "In our tests of r²SCAN on nine mostly stiff crystals without moments, the gap's dE/d ln V was on average 1.0 eV from the measured one and its dE/dP 7 meV per GPa, though a soft crystal's error per GPa can be many times that."}, "notes": ["The slopes leave out spin–orbit coupling, which can change them.", "The remaining notes are on the crystal's structure and ground state.", "The gap in r²SCAN is typically 20 to 30% too narrow, by our tests."], "caution": "Some of these results are doubtful; see the notes after them.", "structure": {"cell": {"a": 5.8, "c": 14.106}, "sites": [["Sr", "6a", 0, 0, 0.25], ["Hf", "6b", 0, 0, 0], ["O", "18e", 0.4371, 0, 0.25]], "relaxed_in": "r²SCAN", "starting_structure": "a calculated one from the Open Quantum Materials Database"}, "values": {"gap_slope_with_pressure_meV_per_GPa": null, "gap_slope_with_log_volume_eV": null, "least_direct_gap_slope_with_log_volume_eV": -0.68, "hydrostatic_bulk_modulus_GPa": 168}, "ground_state": {"method": "r²SCAN", "program": "dft", "energy_above_hull_meV_per_atom": 0, "band_gap_eV": 4.72, "band_gap_with_spin_orbit_eV": 4.62, "magnetic_order": "none"}, "notes_on_the_results": {"notes": ["With 2% less and more volume (steps of 0.02 in ln V), and the shape and atoms relaxed, the pressure changes by +3.50 and −3.21 GPa, which is a bulk modulus of 168 GPa. Each 1% of volume changes a by 0.29% and c by 0.42%.", "The r²SCAN gap changes by +12 meV when squeezed and by −37 meV when stretched. Those make no single slope, as the top of the valence bands moves to another k-point when stretched. The squeezed side alone gives a dE/d ln V of −0.61 eV and the stretched side −1.83, and neither counts as a result.", "The least direct gap changes by +12 meV when squeezed and by −15 meV when stretched, so its dE/d ln V is −0.68 eV and its dE/dP is 4.1 meV per GPa.", "Its elastic constants didn't settle whether the structure is mechanically stable, and these results are for it with its symmetry kept.", "A slope of under 1 eV in the volume is within the method's error, so even its sign is unsure."]}, "run_times": {"this_property": ["r²SCAN relaxation in a fixed cell, 5 runs (10 atoms, 7×7×7 k-mesh): from 7 s (1 step) to 12 s (3 steps) on 16 vCPUs (AMD EPYC), summing to 47 s.", "r²SCAN single point with band energies, 3 runs (10 atoms, 4×4×4 k-mesh): from 11 s (bands at 35 k-points) to 11 s (bands at 36 k-points) on 4 vCPUs (AMD EPYC), summing to 33 s.", "Together these used 15 vCPU-minutes."]}}